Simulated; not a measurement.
{"formula": "ZrTi3Ir4", "space_group": "P4/mmm", "property": "plasma frequency and Fermi velocity", "method": {"name": "r²SCAN", "program": "The DFT code and BoltzTraP2 26.3.1", "known_error": "In our tests on 28 metals, its plasma frequencies missed the measured ones by 13% in the median and were mostly too high, most of all in the magnets Fe and FeSn, at 1.7 and 2.6 times the measured."}, "notes": ["BoltzTraP2 interpolated the bands from 7112 irreducible k-points. The sums over the Fermi surface are at 300 K, without spin–orbit coupling. The plasma frequency is Drude's, unscreened. All electrons are taken to have one mean free path λ, which isn't calculated. Correlations that make electrons heavier are left out.", "These are the figures of the magnetic order that is given, and can change much with that order.", "The remaining notes are on the crystal's structure and ground state.", "r²SCAN can give a metal moments that are too large, or that the real one lacks, and can choose the wrong order."], "structure": {"cell": {"a": 4.2, "c": 7.087}, "sites": [["Zr", "1a", 0, 0, 0], ["Ti", "1b", 0, 0, 0.5], ["Ti", "1c", 0.5, 0.5, 0], ["Ti", "1d", 0.5, 0.5, 0.5], ["Ir", "4i", 0, 0.5, 0.2756]], "relaxed_in": "r²SCAN", "starting_structure": "a calculated one from the Alexandria database"}, "values": {"plasma_frequency_eV": 4.3, "rms_fermi_velocity_1e5_m_per_s": 4.79, "resistivity_times_mean_free_path_1e-16_ohm_m2": 14.0, "lowest_plasma_frequency_eV": 3.74, "highest_plasma_frequency_eV": 5.24, "resistivity_times_mean_free_path_along_best_axis_1e-16_ohm_m2": 9.01, "resistivity_times_mean_free_path_along_worst_axis_1e-16_ohm_m2": 19.5}, "ground_state": {"method": "r²SCAN", "program": "dft", "energy_above_hull_meV_per_atom": 42, "magnetic_order": "antiferromagnetic"}, "notes_on_the_results": {"notes": ["The plasma frequency is 3.74 eV in the ab plane and 5.24 along c, with a root mean square of 4.30. On their own k-mesh, these sums have 0.48 states per eV and atom at the Fermi level.", "The resistivity times λ is 19.5 × 10⁻¹⁶ Ω m² in the ab plane and 9.01 along c, with a harmonic mean of 14.0."]}, "run_times": {"this_property": ["r²SCAN single point with band energies, 36 runs (16 atoms, 360 k-points, spin-polarised): from 36 s (bands at 63 k-points) to 97 s (bands at 395 k-points) on 16 vCPUs, summing to 40 min.", "BoltzTraP2, band interpolation and Boltzmann transport, 5 runs (16 atoms, 22 bands): from 4 s (63 irreducible k-points) to 57 s (2,616 irreducible k-points) on 4 vCPUs (AMD EPYC), summing to 1.7 min.", "BoltzTraP2, band interpolation and Boltzmann transport (16 atoms, 22 bands, 7,112 irreducible k-points): 3.0 min on 32 vCPUs (AMD EPYC).", "Together these used 12 vCPU-hours."]}}